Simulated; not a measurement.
{"formula": "CaPtAl", "space_group": "Pnma", "property": "electric field gradients and quadrupole couplings", "method": {"name": "r²SCAN", "program": "dft", "known_error": "In our tests on 74 crystals, 83 quadrupole couplings of various elements lay typically 10% from the measured ones, and within 25% four times in five, though small ones can be far off."}, "notes": ["The gradients are for atoms at rest. Vzz is the tensor's principal value of largest size. A coupling is the size of eQVzz/h, for the isotope's tabulated quadrupole moment Q (Stone, IAEA, INDC(NDS)-0833, 2021).", "Spin–orbit coupling is left out, which can move the gradients at and beside Pt. In our tests it moved some heavy elements' by next to nothing, and Bi's in Bi₂Se₃ by over half."], "caution": "Some of these results are doubtful; see the notes after them.", "values": {"sites": {"Ca": {"Vzz_1e21_V_per_m2": 1.87, "asymmetry": 0.21, "isotope": "43Ca", "quadrupole_coupling_size_MHz": 1.84, "highest_NQR_line_MHz": 0.393}, "Pt": {"Vzz_1e21_V_per_m2": null}, "Al": {"Vzz_1e21_V_per_m2": -1.05, "asymmetry": 0.15, "Vzz_axis": "at 57° to its shortest bond (to Pt)", "isotope": "27Al", "quadrupole_coupling_size_MHz": 3.73, "highest_NQR_line_MHz": 1.11}}}, "structure": {"cell": {"a": 7.143, "b": 4.276, "c": 7.815}, "sites": [["Ca", "4c", 0.0247, 0.25, 0.1753], ["Pt", "4c", 0.2865, 0.25, 0.8802], ["Al", "4c", 0.1409, 0.25, 0.5626]], "relaxed_in": "r²SCAN", "starting_structure": "a measured one from the Crystallography Open Database"}, "ground_state": {"method": "r²SCAN", "program": "dft", "energy_above_hull_meV_per_atom": 0, "magnetic_order": "none"}, "notes_on_the_results": {"notes": ["In 10²¹ V/m², Vzz comes out as +18.4 (asymmetry 0.61) at Pt. That isn't given as a value, since it's what is left of large parts that cancel, on which our codes have disagreed.", "By Löwdin's projections, Al's p orbital along the axis of Vzz holds 0.85 electrons, and the two across it 0.73 each on average. These counts move charge from anions to cations, so they compare only between sites with like neighbours, and to about 0.03 electron. So small an imbalance says little about the gradient.", "At Ca, a coarser mesh of k-points may change the gradient by up to a quarter, or by 0.04 × 10²¹ V/m² where it is small.", "The remaining notes are on the crystal's structure and ground state.", "Learned potentials relaxed some other structures of this formula and put them higher, and DFT didn't calculate them, so one may still be lower."]}, "run_times": {"this_property": ["r²SCAN single point with electric field gradients, 2 runs (12 atoms): 6 s (400 k-points) and 8 s (792 k-points) on 16 vCPUs (AMD EPYC).", "r²SCAN single point (12 atoms, 400 k-points): 7 s on 16 vCPUs (AMD EPYC).", "Together these used 5.6 vCPU-minutes."]}}